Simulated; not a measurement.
{"title": "W dissolved in OsAl", "series": ["Guests in OsAl, on the Al site", "Guests in OsAl, on the Os site", "W in intermetallic compounds, on a host atom's site"], "method": "Plane-wave PAW DFT in our DFT code, in a neutral periodic cell of the ideal crystal, of fixed size, at 0 K, with no zero-point energy or spin–orbit coupling. The learned potentials PET-MAD-S 1.6 and PET-OMat-S 1.0 proposed starting structures, and give none of the values. r²SCAN relaxed them with quicker settings: a 2×2×2 k-mesh, a smearing of 0.2 eV, coarser grids, larger cores for a host's late metals, and plane waves that fade out around 390 eV. r²SCAN's energies are single points at those structures, on a 5×5×5 mesh (interpolated from a coarser one) with that cutoff at 570 eV and a search for lower electronic and magnetic states, and are extrapolated from a smearing of 0.1 eV to none. PBEsol, RPBE and optB86b-vdW gave single points on the coarse mesh, with spin only where r²SCAN has moments and with those structures stretched to each one's own lattice, and take r²SCAN's correction for the mesh.", "definitions": "A solution energy is that of putting one guest atom in the crystal, and is positive where that costs energy. The guest comes from body-centred cubic W. A removed host atom goes to a reservoir at either of two limits. Each is where the host meets that pure element (hexagonal close-packed Os; face-centred cubic Al) or, if that comes first, where the other element's vacancies cost nothing. Each method has its own limits, which are named as in r²SCAN. These are outer bounds, which ignore antisites, the host's other compounds and any that the guest would form. A relaxation volume is by how much the defect would swell a free crystal, from the cell's pressure. The strain energy is roughly what that swelling would take off the solution energy, and hasn't been taken off. A route's highest saddle includes the making of any vacancy, and so is its activation energy in equilibrium, along its easiest direction. Routes and sites that aren't listed aren't compared, and may be lower.", "known_errors": "These solution energies haven't been checked against measurements. In compounds, activation energies were on average 51% off the measured ones, and 9 of 10 were too high. That misses our mark for the values. In tests, a final mesh 1.6 times as dense moved 9 solution energies by 0.03 eV on average (0.9% of their size, and 0.06 eV at most). Cells of twice the size moved 15 solution energies by 0.05 eV on average (1.4% of their size, and 0.19 eV at most). VASP in our DFT code's place moved 9 solution energies by 0.01 eV on average (0.3% of their size, and 0.03 eV at most).", "doubts": ["Some of these results are doubtful; see the notes after them."], "host": {"name": "OsAl", "structure": "CsCl type", "space_group": "Pm-3m (221)", "r²SCAN lattice constants, Å": [2.998, 2.998, 2.998], "r²SCAN bulk modulus, GPa": 253, "supercell": "108 sites, at least 12.72 Å from their images", "formation energy, eV per atom": {"r²SCAN": -0.44, "PBEsol": -0.35, "RPBE": -0.36, "optB86b-vdW": -0.37}, "r²SCAN mean Bader charges, e": {"Os": -2.29, "Al": 2.29}, "r²SCAN chemical potentials, in eV from the pure elements'": {"Os-rich": {"Os": 0.0, "Al": -0.89}, "Al-rich": {"Os": -0.89, "Al": 0.0}}}, "sites": {"on the Os site": {"solution energy, eV": {"against pure Os": {"r²SCAN": 1.18, "PBEsol": 1.11, "RPBE": 1.06, "optB86b-vdW": 1.1}, "Os-rich": {"r²SCAN": 1.18, "PBEsol": 1.11, "RPBE": 1.06, "optB86b-vdW": 1.1}, "Al-rich": {"r²SCAN": 0.29, "PBEsol": 0.4, "RPBE": 0.34, "optB86b-vdW": 0.37}}, "agreement": "r²SCAN, PBEsol, RPBE and optB86b-vdW put its value against pure Os from 1.06 to 1.18 eV, a spread of 10% of r²SCAN's value.", "in r²SCAN": {"guest's nearest atoms' distances, Å": {"Os": [2.58, 2.91, 2.91, 2.93, 2.93, 3.16], "Al": [2.67, 2.67, 2.68, 2.68, 2.76, 2.76, 2.76, 2.76]}, "guest's Bader charge, e": -0.22, "guest's Bader volume, Å³": 17.9, "guest's moment, μB": 0.0, "relaxation volume, Å³": 4.4, "those distances in the perfect crystal, Å": {"Al": [2.6, 2.6, 2.6, 2.6, 2.6, 2.6, 2.6, 2.6], "Os": [3.0, 3.0, 3.0, 3.0, 3.0, 3.0]}, "guest's distance from the site, Å": 0.19, "largest move of a host atom, Å": 0.23, "strain energy of the fixed cell, eV": 0.01, "atoms around the guest (x y z from it, Å)": "Os 0.01 0.00 2.58; Al -1.62 -1.62 1.38; Al -1.61 1.63 1.37; Al 1.63 -1.62 1.37; Al 1.63 1.62 1.37; Al -1.52 -1.53 -1.72; Al -1.52 1.53 -1.72; Al 1.54 -1.52 -1.72; Al 1.53 1.53 -1.72; Os -2.90 0.00 -0.18; Os 0.01 -2.91 -0.18; Os 0.01 2.92 -0.18; Os 2.93 0.00 -0.18; Os 0.01 0.00 -3.16"}}, "on the Al site": {"solution energy, eV": {"against pure Al": {"r²SCAN": 0.07, "PBEsol": 0.17, "RPBE": 0.13, "optB86b-vdW": 0.2}, "Os-rich": {"r²SCAN": -0.81, "PBEsol": -0.54, "RPBE": -0.59, "optB86b-vdW": -0.54}, "Al-rich": {"r²SCAN": 0.07, "PBEsol": 0.17, "RPBE": 0.13, "optB86b-vdW": 0.2}}, "agreement": "r²SCAN, PBEsol, RPBE and optB86b-vdW put its value against pure Al from 0.07 to 0.20 eV, a spread of 186% of r²SCAN's value.", "in r²SCAN": {"guest's nearest atoms' distances, Å": {"Os": [2.62, 2.62, 2.62, 2.62, 2.62, 2.62, 2.62, 2.62], "Al": [3.01, 3.01, 3.02, 3.02, 3.02, 3.02]}, "guest's Bader charge, e": 1.13, "guest's Bader volume, Å³": 12.2, "guest's moment, μB": 0.0, "relaxation volume, Å³": 3.9, "those distances in the perfect crystal, Å": {"Os": [2.6, 2.6, 2.6, 2.6, 2.6, 2.6, 2.6, 2.6], "Al": [3.0, 3.0, 3.0, 3.0, 3.0, 3.0]}, "guest's distance from the site, Å": 0.0, "largest move of a host atom, Å": 0.03, "strain energy of the fixed cell, eV": 0.01, "atoms around the guest (x y z from it, Å)": "Os -1.51 1.51 1.51; Os -1.51 -1.51 1.51; Os 1.51 -1.51 1.51; Os -1.51 -1.51 -1.51; Os 1.51 1.51 -1.51; Os 1.51 1.51 1.51; Os -1.51 1.51 -1.51; Os 1.51 -1.51 -1.51; Al 0.00 0.00 3.01; Al 0.00 0.00 -3.01; Al 0.00 -3.02 0.00; Al -3.02 0.00 0.00; Al 3.02 0.00 0.00; Al 0.00 3.02 0.00"}}}, "compared": {"Os-rich": {"lowest of these sites": {"r²SCAN": "Al site", "PBEsol": "Al site", "RPBE": "Al site", "optB86b-vdW": "Al site"}, "each route's highest saddle over the guest on its lowest site, eV": {"by Os vacancies": {"r²SCAN": 5.93, "PBEsol": 5.74, "RPBE": 5.33, "optB86b-vdW": 5.56}, "by Al vacancies": {"r²SCAN": 7.94, "PBEsol": 7.73, "RPBE": 7.15, "optB86b-vdW": 7.41}}, "lowest of these routes": {"r²SCAN": "by Os vacancies", "PBEsol": "by Os vacancies", "RPBE": "by Os vacancies", "optB86b-vdW": "by Os vacancies"}}, "Al-rich": {"lowest of these sites": {"r²SCAN": "Al site", "PBEsol": "Al site", "RPBE": "Al site", "optB86b-vdW": "Al site"}, "each route's highest saddle over the guest on its lowest site, or in a pair with a vacancy where that lies lower, eV": {"by Os vacancies": {"PBEsol": 3.63, "RPBE": 3.27, "optB86b-vdW": 3.36}, "by Al vacancies": {"r²SCAN": 9.07, "PBEsol": 8.43, "RPBE": 7.99, "optB86b-vdW": 8.16}}, "such a pair's depth under the lowest site, with its vacancy paid for and with no clusters, eV": {"on Os sites": {"r²SCAN": 0.24, "PBEsol": -0.07, "RPBE": 0.11, "optB86b-vdW": 0.01}}, "lowest of these routes": {"r²SCAN": "by Os vacancies", "PBEsol": "by Os vacancies", "RPBE": "by Os vacancies", "optB86b-vdW": "by Os vacancies"}}}, "notes_on_the_results": {"doubts": ["In r²SCAN the guest and a vacancy on the Os sites still attract by 0.22 eV when 5.19 Å apart. If that comes from the cell's size, that site's solution, binding and activation energies are off by up to as much.", "The route by Os vacancies has doubts, which its own record lists.", "The route by Al vacancies has doubts, which its own record lists."]}, "run_times": ["r²SCAN relaxation of the perfect supercell, in our DFT code (108 atoms): 31 s on 16 vCPUs (AMD EPYC).", "r²SCAN single points at the full cutoff, on the fine mesh with a search for lower electronic states, and on the coarse mesh, in our DFT code, 3 runs (108 atoms): 37 to 51 s each on one H100.", "single points in PBEsol, RPBE, optB86b-vdW, in our DFT code, 3 runs (108 atoms): 13 to 16 s each on one H100.", "relaxations of a reference crystal or molecule in each functional, in our DFT code, 8 runs (1 to 2 atoms): 6 to 20 s each on 8 vCPUs (AMD EPYC).", "a search for single sites' forms with the learned potential PET-MAD-S 1.6, which only proposes structures, 2 runs (108 atoms): 76 to 84 s each on 4 vCPUs (AMD EPYC, Intel Xeon).", "r²SCAN relaxations of one site, in our DFT code, 2 runs (108 atoms): 97 to 173 s each on 8 vCPUs (Intel Xeon 6975P-C)."]}